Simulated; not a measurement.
{"subject": "A step of wet etching: the Si–Ge bond of Si(SiH₃)₂(OH)–GeH₃, attacked in water by F⁻, with 3 further water molecules", "context": "The cluster is a free molecule that stands for one site of SiGe, with no lattice to hold it. The etchant is met in ammonium fluoride and buffered HF. Clusters and etchants are crossed systematically, so this needn't be a workable etch, and one step's rate isn't a film's etch rate.", "cluster_smiles": "O[Si:1]([SiH3])([SiH3])[GeH3:2]", "etchant_smiles": "[F-:3]", "numbered_atoms": "1 is the centre, 2 leaves it, and 3 or an atom like it attacks. Protons on N, O, S and halogens are free to move, so the names are of the starting forms.", "total_charge": -1, "method": {"search": "A learned potential (OrbMol-v2), with a correction for the solvent that we fitted to DFT, searched at random for the complexes, intermediates and saddles, with protons passing directly or by way of the other molecules. It kept only paths on which the named etchant breaks the named bond, though a water may bind the centre too, and which leave the cluster's other bonds whole. So an attack by another of the molecules, on another bond or on a capping group may be faster. Most of that search ran on a quicker network that we taught to copy the potential, which then refined the lowest. All structures are closed shells, so no path by way of radicals, or of the solid's own electrons and holes, was searched.", "structures_and_vibrations": "B3LYP-D4 in PySCF, in a C-PCM continuum of water with SMD's radii (but at least 2 Å for metals), then converged the lowest candidates, followed each saddle downhill to both its ends by relaxations in short steps, and gave the vibrations, by differences of its forces. Its basis is def2-SVP on H to F, and def2-TZVP on heavier atoms without the main groups' f functions, with diffuse functions on N, chalcogens and halogens. Every structure, vibration and energy here is from DFT or beyond. ", "energies": "Final energies are single points by PySCF, in the def2-TZVPD basis with density fitting, in SMD's continuum of water at 25 °C, with SMD18's radii for Br and I and at least 2 Å for each metal. Elements past Kr have def2's scalar-relativistic core potentials, and there is no other relativity, no spin–orbit coupling and no counterpoise correction. The second continuum is C-PCM, with 1.2 times the van der Waals radii (1.32 Å for H, and at least 2.4 Å for metals) and no surface tensions. The values in a vacuum are on the same structures. There most ions with two or more negative charges don't bind their last electrons, which only the basis holds in. CCSD(T) is a composite estimate of its basis limit in a vacuum, with ωB97M-V's solvation energy added: Hartree–Fock in quadruple zeta, MP2's correlation extrapolated from triple and quadruple zeta (both by PySCF), and Psi4's DLPNO-CCSD(T) less its local MP2 in triple zeta, with its normal cut-offs, but for a tight one on pairs and looser ones on triples. The bases are jun-cc-pV(n+d)Z for H, B to F and Al to Cl, cc-pwCVnZ for the d block, and aug-cc-pwCVnZ less its highest diffuse shell for the heavier p block, with core potentials from Cu on. The d block's outer cores and the heavier p block's d shells are correlated, and other cores are frozen. On 14 small reactions of ours, the local approximation was 0.014 eV (0.6% of their mean size) from canonical CCSD(T) on average, and at most 0.04 eV (3%), and bound every complex a little too weakly.", "charges_and_bond_orders": "Charges, Wiberg's bond orders (both in intrinsic atomic orbitals) and frontier levels are ωB97M-V's in SMD. Atoms are numbered by their lines in that point's own structure, and angles are in degrees.", "free_energies": "A free energy adds to each method's energy the zero-point and thermal terms of a rigid rotor and harmonic oscillator, with Grimme's free-rotor entropy for soft modes, at 1 mol/L. Each state is the lowest arrangement that was found for it, with no symmetry number or entropy of conformers, so values are for one bond. Changes of conformer and of hydrogen bonds, the moves of protons away from an intermediate's centre or within the reactants' and products' complexes, and a metal's uptake of water are all taken to be fast.", "barriers_and_rates": "The barrier is the largest rise in free energy along the path, from the separate reactants, their complex, or any intermediate that is reached before that rise's top. B3LYP-D4, with estimated thermal terms, judges which minima off the path are so reached. But where such a minimum seemed deep enough to raise the barrier, and its way in lay within about 30 kJ/mol of that top, ωB97M-V at 25 °C settles it for all methods. Every method's barrier is along the path that is lowest by ωB97M-V, which needn't be its own lowest. Rates are Eyring's, with no tunnelling or recrossing. The continuum is that of pure water at 25 °C at every temperature, which is a rough stand-in for a hot or concentrated bath, and its own entropy is counted in the energy. Bringing molecules together costs a gas's entropy here, so a barrier from the separate reactants probably grows too fast with temperature, by roughly 15 kJ/mol in 100 K, and these rates give no reliable activation energy."}, "known_errors": "These calculations missed their check against measurements, in every method. On 31 measured rates of molecules in water, ωB97M-V's barriers are 13 kJ/mol (17%) off on average, which is over a hundredfold in rate. It orders 49 of 53 clearly different pairs of molecules' rates rightly, but its differences are about as far off as the measured ones are large. Against 19 etch rates of Si, Ge and their compounds, each taken as one site's barrier, it's 27 kJ/mol (30%) off, and orders only 16 of 21 clear pairs rightly, so it doesn't predict selectivities. Its 22 activation energies are 30 kJ/mol (51%) too low on average. No molecule tested an oxidation, fluoride's attack on Si, or any bond of Si or Ge but Si–O, and nothing tested HfO₂, ZrO₂, a low-k film or any III–V compound but AlN. For bonds of Ge, ωB97M-V rightly makes SiGe slower than Si in TMAH, but with a barrier 40 kJ/mol (46%) too high. That of Ge in H₂O₂ is 57 (83%) too high, which wrongly makes it slower than Si there, though it really etches far faster. In our own tests, three new searches in place of the one, with an earlier and less thorough way of following them up, moved 102 barriers by 4 kJ/mol (6%) on average, 13 of them by over 10, and by at most 26. Converging and vibrating the structures again in a triple-zeta basis on every atom moved 21 smaller cases' barriers by 1.2 kJ/mol (1.4%) on average, and by at most 4. The forces leave out the grid's response. Adding it, on a finer grid, moved 34 structures' free energies by 0.3 kJ/mol on average (0.4% of a typical barrier), and by at most 3.", "separate_reactants": {"about": "The zero of every level is the cluster alone at 1 mol/L, and the etchant together with its waters at 1 mol/L, each in the continuum.", "cluster": {"centre": "Si2", "centre's_charge": 0.56, "centre's_neighbours": [{"atoms": "Si2–Ge5", "group": "GeH₃, which leaves", "length_ang": 2.4, "bond_order": 0.94, "charge": 0.2}, {"atoms": "Si2–O1", "group": "OH", "length_ang": 1.681, "bond_order": 0.74, "charge": -0.9, "hydrogen_bonds_accepted": 0, "angle_from_the_leaving_atom": 111}, {"atoms": "Si2–Si3", "group": "SiH₃", "length_ang": 2.354, "bond_order": 0.95, "charge": 0.36, "angle_from_the_leaving_atom": 109}, {"atoms": "Si2–Si4", "group": "SiH₃", "length_ang": 2.345, "bond_order": 0.97, "charge": 0.39, "angle_from_the_leaving_atom": 110}], "highest_filled_eV": -9.168, "lowest_empty_eV": 0.744}, "etchant_with_its_waters": {"molecules": "F⁻ + 3 H₂O", "highest_filled_eV": -11.043, "imaginary_modes_counted_as_real_per_cm": ["44i"]}}, "mechanism": "associative: the centre takes a new group, and the bond breaks afterwards", "lowest_path_found": [{"point": "the reactants' complex", "molecules": "GeSi₃H₁₀O + F⁻ + 3 H₂O", "free_energy_at_25_C_kJ_per_mol": {"ωB97M-V": 17.1, "PBE0-D3(BJ)": 14.1, "r²SCAN-D4": 11.1, "LC-ωPBE-D3(BJ)": 19.4, "ωB97M-V in C-PCM": 17.9}, "energy_without_thermal_terms_by_ωB97M-V_kJ_per_mol": -48.6, "centre": "Si2", "centre's_charge": 0.55, "centre's_neighbours": [{"atoms": "Si2–Ge5", "group": "GeH₃, which leaves", "length_ang": 2.403, "bond_order": 0.94, "charge": 0.17}, {"atoms": "Si2–O1", "group": "OH", "length_ang": 1.665, "bond_order": 0.77, "charge": -0.92, "hydrogen_bonds_accepted": 1, "angle_from_the_leaving_atom": 111}, {"atoms": "Si2–Si3", "group": "SiH₃", "length_ang": 2.348, "bond_order": 0.97, "charge": 0.38, "angle_from_the_leaving_atom": 108}, {"atoms": "Si2–Si4", "group": "SiH₃", "length_ang": 2.354, "bond_order": 0.95, "charge": 0.36, "angle_from_the_leaving_atom": 108}], "imaginary_modes_counted_as_real_per_cm": ["29i"]}, {"point": "saddle 1", "what": "Between the two ends of its descents, Si2–F6 forms.", "unstable_mode_per_cm": "104i", "that_mode_mostly_changes": ["Si2–F6"], "free_energy_at_25_C_kJ_per_mol": {"ωB97M-V": 46.0, "PBE0-D3(BJ)": 53.6, "r²SCAN-D4": 46.4, "LC-ωPBE-D3(BJ)": 56.6, "ωB97M-V in C-PCM": 37.7}, "energy_without_thermal_terms_by_ωB97M-V_kJ_per_mol": -25.8, "centre": "Si2", "centre's_charge": 0.66, "centre's_neighbours": [{"atoms": "Si2–Ge5", "group": "GeH₃, which leaves", "length_ang": 2.432, "bond_order": 0.88, "charge": 0.11}, {"atoms": "Si2–O1", "group": "OH", "length_ang": 1.696, "bond_order": 0.7, "charge": -0.87, "hydrogen_bonds_accepted": 1, "angle_from_the_leaving_atom": 96}, {"atoms": "Si2–Si3", "group": "SiH₃", "length_ang": 2.346, "bond_order": 0.94, "charge": 0.36, "angle_from_the_leaving_atom": 103}, {"atoms": "Si2–Si4", "group": "SiH₃", "length_ang": 2.343, "bond_order": 0.95, "charge": 0.38, "angle_from_the_leaving_atom": 104}, {"atoms": "Si2–F6", "group": "F", "length_ang": 2.232, "bond_order": 0.16, "charge": -0.71, "hydrogen_bonds_accepted": 1, "angle_from_the_leaving_atom": 176}]}, {"point": "intermediate 1", "what": "an adduct", "molecules": "GeSi₃H₁₀OF⁻ + 3 H₂O", "free_energy_at_25_C_kJ_per_mol": {"ωB97M-V": 25.1, "PBE0-D3(BJ)": 31.5, "r²SCAN-D4": 24.8, "LC-ωPBE-D3(BJ)": 40.4, "ωB97M-V in C-PCM": 18.2}, "energy_without_thermal_terms_by_ωB97M-V_kJ_per_mol": -47.5, "centre": "Si2", "centre's_charge": 0.83, "centre's_neighbours": [{"atoms": "Si2–Ge5", "group": "GeH₃, which leaves", "length_ang": 2.569, "bond_order": 0.7, "charge": -0.03}, {"atoms": "Si2–O1", "group": "OH", "length_ang": 1.713, "bond_order": 0.66, "charge": -0.87, "hydrogen_bonds_accepted": 1, "angle_from_the_leaving_atom": 86}, {"atoms": "Si2–Si3", "group": "SiH₃", "length_ang": 2.349, "bond_order": 0.93, "charge": 0.3, "angle_from_the_leaving_atom": 90}, {"atoms": "Si2–Si4", "group": "SiH₃", "length_ang": 2.348, "bond_order": 0.93, "charge": 0.33, "angle_from_the_leaving_atom": 90}, {"atoms": "Si2–F6", "group": "F", "length_ang": 1.801, "bond_order": 0.38, "charge": -0.65, "hydrogen_bonds_accepted": 1, "angle_from_the_leaving_atom": 174}], "imaginary_modes_counted_as_real_per_cm": ["20i"]}, {"point": "held point 1", "what": "No clearly lower saddle was found for this part, in which Si2–Ge5 breaks. So B3LYP-D4 held that bond at a series of lengths, and relaxed each structure from its neighbour, starting from an arrangement that the learned potential had searched for. This is that scan's highest point.", "scan's_lengths_ang": [2.58, 2.59, 2.74, 2.9, 3.06, 3.22], "scan's_B3LYP-D4_energies_above_a_minimum_with_the_bond_whole_kJ_per_mol": [5.4, 5.2, 3.9, 2.7, 3.0, 3.0], "free_energy_at_25_C_kJ_per_mol": {"ωB97M-V": 27.7, "PBE0-D3(BJ)": 34.4, "r²SCAN-D4": 25.5, "LC-ωPBE-D3(BJ)": 45.4, "ωB97M-V in C-PCM": 17.7}, "energy_without_thermal_terms_by_ωB97M-V_kJ_per_mol": -44.7, "centre": "Si2", "centre's_charge": 0.88, "centre's_neighbours": [{"atoms": "Si2–Ge5", "group": "GeH₃, which leaves", "length_ang": 2.578, "bond_order": 0.66, "charge": -0.09}, {"atoms": "Si2–O1", "group": "OH", "length_ang": 1.7, "bond_order": 0.68, "charge": -0.88, "hydrogen_bonds_accepted": 1, "angle_from_the_leaving_atom": 92}, {"atoms": "Si2–Si3", "group": "SiH₃", "length_ang": 2.352, "bond_order": 0.92, "charge": 0.3, "angle_from_the_leaving_atom": 87}, {"atoms": "Si2–Si4", "group": "SiH₃", "length_ang": 2.355, "bond_order": 0.92, "charge": 0.31, "angle_from_the_leaving_atom": 87}, {"atoms": "Si2–F6", "group": "F", "length_ang": 1.758, "bond_order": 0.4, "charge": -0.68, "hydrogen_bonds_accepted": 0, "angle_from_the_leaving_atom": 180}], "other_imaginary_modes_counted_as_real_per_cm": ["8i"]}, {"point": "intermediate 2", "what": "an intermediate with the bond broken and a new group on the centre", "molecules": "Si₃H₇OF + GeH₃⁻ + 3 H₂O", "free_energy_at_25_C_kJ_per_mol": {"ωB97M-V": 25.8, "PBE0-D3(BJ)": 31.8, "r²SCAN-D4": 25.5, "LC-ωPBE-D3(BJ)": 50.3, "ωB97M-V in C-PCM": 17.5}, "energy_without_thermal_terms_by_ωB97M-V_kJ_per_mol": -46.4, "centre": "Si2", "centre's_charge": 1.0, "centre's_neighbours": [{"atoms": "Si2–Ge5", "group": "GeH₃, which leaves", "length_ang": 2.992, "bond_order": 0.34, "charge": -0.24}, {"atoms": "Si2–O1", "group": "OH", "length_ang": 1.672, "bond_order": 0.73, "charge": -0.89, "hydrogen_bonds_accepted": 1, "angle_from_the_leaving_atom": 88}, {"atoms": "Si2–Si3", "group": "SiH₃", "length_ang": 2.336, "bond_order": 0.94, "charge": 0.31, "angle_from_the_leaving_atom": 78}, {"atoms": "Si2–Si4", "group": "SiH₃", "length_ang": 2.335, "bond_order": 0.94, "charge": 0.32, "angle_from_the_leaving_atom": 79}, {"atoms": "Si2–F6", "group": "F", "length_ang": 1.697, "bond_order": 0.49, "charge": -0.64, "hydrogen_bonds_accepted": 0, "angle_from_the_leaving_atom": 177}], "imaginary_modes_counted_as_real_per_cm": ["20i"]}, {"point": "saddle 2", "what": "Between the two ends of its descents, H10 moves from O1 to Ge5.", "unstable_mode_per_cm": "1244i", "that_mode_mostly_changes": ["O1–H10", "Ge5–H10"], "free_energy_at_25_C_kJ_per_mol": {"ωB97M-V": 45.7, "PBE0-D3(BJ)": 49.2, "r²SCAN-D4": 33.0, "LC-ωPBE-D3(BJ)": 65.8, "ωB97M-V in C-PCM": 35.2}, "energy_without_thermal_terms_by_ωB97M-V_kJ_per_mol": -7.9, "centre": "Si2", "centre's_charge": 1.1, "centre's_neighbours": [{"atoms": "Si2–Ge5", "group": "GeH₃, which leaves", "length_ang": 4.062, "bond_order": 0, "charge": -0.13}, {"atoms": "Si2–O1", "group": "OH", "length_ang": 1.624, "bond_order": 0.86, "charge": -0.94, "hydrogen_bonds_accepted": 2, "angle_from_the_leaving_atom": 44}, {"atoms": "Si2–Si3", "group": "SiH₃", "length_ang": 2.356, "bond_order": 0.94, "charge": 0.32, "angle_from_the_leaving_atom": 144}, {"atoms": "Si2–Si4", "group": "SiH₃", "length_ang": 2.363, "bond_order": 0.92, "charge": 0.31, "angle_from_the_leaving_atom": 71}, {"atoms": "Si2–F6", "group": "F", "length_ang": 1.651, "bond_order": 0.58, "charge": -0.6, "hydrogen_bonds_accepted": 0, "angle_from_the_leaving_atom": 106}], "other_changing_bonds": [{"atoms": "O1–H10", "length_ang": 1.238, "bond_order": 0.39}, {"atoms": "Ge5–H10", "length_ang": 1.858, "bond_order": 0.53}]}, {"point": "the products' complex", "molecules": "Si₃H₆OF⁻ + GeH₄ + 3 H₂O", "free_energy_at_25_C_kJ_per_mol": {"ωB97M-V": -41.2, "PBE0-D3(BJ)": -25.2, "r²SCAN-D4": -41.0, "LC-ωPBE-D3(BJ)": -27.0, "ωB97M-V in C-PCM": -40.7}, "energy_without_thermal_terms_by_ωB97M-V_kJ_per_mol": -98.9, "centre": "Si2", "centre's_charge": 1.14, "centre's_neighbours": [{"atoms": "Si2–Ge5", "group": "GeH₄, which leaves", "length_ang": 4.591, "bond_order": 0, "charge": 0.39}, {"atoms": "Si2–O1", "group": "O", "length_ang": 1.59, "bond_order": 1.0, "charge": -1.06, "hydrogen_bonds_accepted": 2}, {"atoms": "Si2–Si3", "group": "SiH₃", "length_ang": 2.369, "bond_order": 0.9, "charge": 0.27}, {"atoms": "Si2–Si4", "group": "SiH₃", "length_ang": 2.368, "bond_order": 0.9, "charge": 0.27}, {"atoms": "Si2–F6", "group": "F", "length_ang": 1.662, "bond_order": 0.55, "charge": -0.61, "hydrogen_bonds_accepted": 0}], "imaginary_modes_counted_as_real_per_cm": ["10i"]}], "barrier": {"at_25_C_kJ_per_mol": {"ωB97M-V": 46.0, "PBE0-D3(BJ)": 53.6, "r²SCAN-D4": 46.4, "LC-ωPBE-D3(BJ)": 65.8, "ωB97M-V in C-PCM": 37.7}, "range_over_the_methods_kJ_per_mol": 28.1, "that_range_as_percent_of_ωB97M-V's_barrier": 61, "by_ωB97M-V_it_runs": "from the separate reactants to saddle 1", "its_parts_by_ωB97M-V_kJ_per_mol": {"energy_in_a_vacuum": -113.4, "the_continuum": 87.6, "zero_point_energy": 11.7, "thermal_enthalpy": -3.4, "minus_T_times_entropy": 63.5}, "the_same_rise_by_the_structures'_B3LYP-D4_kJ_per_mol": 59.4}, "rates": [{"celsius": 25, "barrier_by_ωB97M-V_kJ_per_mol": 46.0, "log10_of_the_rate_per_second_with_1_mol_per_L_of_etchant": {"ωB97M-V": 4.7, "PBE0-D3(BJ)": 3.4, "r²SCAN-D4": 4.7, "LC-ωPBE-D3(BJ)": 1.3, "ωB97M-V in C-PCM": 6.2}, "log10_of_the_dilute_rate_constant_from_the_separate_reactants_by_ωB97M-V_L_per_mol_s": 4.7}, {"celsius": 80, "barrier_by_ωB97M-V_kJ_per_mol": 57.3, "log10_of_the_rate_per_second_with_1_mol_per_L_of_etchant": {"ωB97M-V": 4.4, "PBE0-D3(BJ)": 3.3, "r²SCAN-D4": 4.3, "LC-ωPBE-D3(BJ)": 1.5, "ωB97M-V in C-PCM": 5.6}}], "net_reaction": {"about": "That bond's reaction with the neutral reagent, between separate molecules in the continuum with no explicit water, each at 1 mol/L but for water, which is pure. Against eight measured equilibria, ωB97M-V's net reactions are 28 kJ/mol (109%) too favourable for the four in which HF replaces a borate's OH, and 6 (47%) off on average for the rest. Against the NBS tables (Wagman et al., J. Phys. Chem. Ref. Data 11, Suppl. 2, 1982), ωB97M-V in SMD hydrates a lone HF 14 kJ/mol (43%) too weakly, and a water 4 kJ/mol (16%) too strongly, which by itself makes the side with HF too high.", "smiles": "F + O[Si]([SiH3])([SiH3])[GeH3] >> O[Si](F)([SiH3])[SiH3] + [GeH4]", "free_energy_at_25_C_kJ_per_mol": {"ωB97M-V": -116.8, "PBE0-D3(BJ)": -96.6, "r²SCAN-D4": -113.0, "LC-ωPBE-D3(BJ)": -105.7, "CCSD(T)": -110.6, "ωB97M-V in C-PCM": -118.3}, "energy_without_thermal_terms_by_ωB97M-V_kJ_per_mol": -108.2}, "other_saddles_or_held_points": {"about": "These are the structures' own B3LYP-D4 energies, with no thermal terms, above the reactants' complex. None is on the paths above.", "list": [{"between": ["the reactants' complex", "intermediate 2"], "is_a_saddle": true, "energy_kJ_per_mol": 62.4, "changing_bonds_ang": ["Si–Ge 2.57", "Si–F 1.75"]}]}, "starts_in_the_search": 9340, "series": ["Si(OH)–GeH₃, with SiH₃ or GeH₃ on the centre, in which what changes is the number of GeH₃ groups on the centre", "Si(SiH₃)₂(OH)–GeH₃ with each etchant"], "structures_ang": {"the separate cluster": ["O -1.982 -0.165 -0.846", "Si -0.429 -0.033 -0.214", "Si 0.600 -2.144 -0.056", "Si 0.759 1.325 -1.713", "Ge -0.472 0.991 1.957", "H -2.630 -0.680 -0.341", "H -0.190 -3.050 0.821", "H 0.728 -2.783 -1.394", "H 1.961 -1.992 0.527", "H 0.803 0.715 -3.069", "H 0.138 2.673 -1.819", "H 2.151 1.479 -1.215", "H 0.954 1.070 2.539", "H -1.346 0.171 2.931", "H -1.046 2.422 1.889"], "the reactants' complex": ["O 0.054 -1.401 0.497", "Si 1.101 -0.217 -0.023", "Si 2.731 -1.261 -1.353", "Si 2.167 0.879 1.767", "Ge -0.027 1.432 -1.359", "F -2.087 -0.593 1.507", "O -3.343 -0.435 -0.768", "O -1.930 1.773 2.599", "O -1.517 -2.387 -1.679", "H -0.804 -1.087 0.950", "H 2.111 -1.937 -2.524", "H 3.688 -0.237 -1.852", "H 3.495 -2.278 -0.580", "H 2.869 -0.087 2.655", "H 3.171 1.840 1.234", "H 1.196 1.642 2.600", "H 0.958 2.553 -1.761", "H -0.598 0.818 -2.655", "H -1.196 2.086 -0.592", "H -3.100 0.422 -1.150", "H -2.896 -0.450 0.124", "H -1.966 0.870 2.182", "H -0.987 1.987 2.640", "H -2.221 -1.728 -1.491", "H -0.869 -2.206 -0.969"], "saddle 1": ["O 1.288 0.812 -0.084", "Si 0.752 -0.759 -0.432", "Si -1.560 -1.154 -0.394", "Si 2.058 -2.529 0.374", "Ge 1.271 -0.694 -2.807", "F 0.338 -0.674 1.760", "O -2.135 2.922 1.118", "O -0.428 2.809 -1.099", "O -1.108 1.124 2.892", "H 1.208 0.978 0.870", "H -2.287 0.012 0.175", "H -1.899 -2.349 0.427", "H -2.127 -1.395 -1.754", "H 1.248 -3.528 1.124", "H 2.762 -3.274 -0.711", "H 3.111 -2.009 1.290", "H 0.888 -2.030 -3.503", "H 0.522 0.408 -3.608", "H 2.776 -0.483 -3.136", "H -3.008 2.574 0.882", "H -1.766 2.262 1.760", "H -1.054 2.867 -0.342", "H 0.221 2.135 -0.810", "H -0.536 1.554 3.545", "H -0.536 0.421 2.462"], "intermediate 1": ["O 1.510 0.485 0.266", "Si 0.448 -0.853 0.404", "Si -1.712 -0.829 -0.519", "Si 1.025 -2.724 1.699", "Ge -0.459 0.312 2.507", "F 1.194 -1.535 -1.087", "O 0.343 2.909 -0.223", "O 1.091 0.008 -3.392", "O -0.540 2.180 -2.716", "H 2.135 0.395 -0.472", "H -2.247 0.560 -0.611", "H -2.622 -1.571 0.403", "H -1.867 -1.439 -1.872", "H 1.492 -3.928 0.949", "H -0.147 -3.144 2.518", "H 2.113 -2.373 2.660", "H -1.015 1.762 2.290", "H 0.593 0.534 3.648", "H -1.637 -0.379 3.272", "H -0.365 3.006 0.432", "H 0.783 2.058 0.020", "H 1.133 -0.565 -2.602", "H 0.505 0.754 -3.130", "H -1.464 1.900 -2.638", "H -0.287 2.474 -1.805"], "held point 1": ["O -1.258 -0.286 0.704", "Si 0.370 -0.234 1.193", "Si 1.765 1.504 0.441", "Si 1.333 -1.955 2.480", "Ge 1.129 -1.555 -0.887", "F -0.155 0.659 2.613", "O -2.234 2.238 0.356", "O -1.524 1.866 -2.281", "O -2.124 -0.797 -1.875", "H -1.466 -0.624 -0.196", "H 3.118 0.967 0.110", "H 1.977 2.654 1.372", "H 1.229 2.087 -0.825", "H 1.142 -1.859 3.958", "H 2.806 -1.982 2.243", "H 0.821 -3.299 2.077", "H 2.584 -2.140 -0.826", "H 1.164 -0.807 -2.268", "H 0.296 -2.836 -1.252", "H -3.192 2.262 0.499", "H -1.958 1.317 0.594", "H -1.790 2.101 -1.358", "H -0.560 1.974 -2.288", "H -1.884 0.122 -2.148", "H -1.588 -1.376 -2.438"], "intermediate 2": ["O 0.379 -0.235 -1.563", "Si 1.569 0.097 -0.436", "Si 1.372 2.086 0.772", "Si 2.652 -1.715 0.561", "Ge -0.393 -0.657 1.694", "F 2.714 0.572 -1.594", "O -1.399 1.790 -2.202", "O -1.771 -1.869 -1.259", "O -3.226 0.409 -0.649", "H -0.680 1.137 -2.029", "H 2.232 3.196 0.254", "H -0.024 2.604 0.768", "H 1.779 1.855 2.185", "H 3.989 -2.025 -0.036", "H 1.847 -2.963 0.459", "H 2.879 -1.423 2.003", "H -1.747 0.180 1.761", "H -0.086 -0.668 3.252", "H -1.057 -2.100 1.599", "H -1.092 2.614 -1.794", "H -2.629 0.993 -1.178", "H -0.352 -0.874 -1.358", "H -1.675 -2.346 -0.418", "H -2.882 0.475 0.259", "H -2.398 -1.134 -1.050"], "saddle 2": ["O 0.007 0.481 -0.403", "Si 0.272 0.565 1.198", "Si -0.985 -1.081 2.323", "Si 2.577 0.542 1.718", "Ge 2.374 1.380 -2.181", "F -0.285 2.014 1.757", "O -3.590 -1.287 -0.915", "O -0.961 -1.841 -1.470", "O -2.546 1.359 -1.189", "H 0.935 0.847 -1.135", "H -0.834 -0.954 3.798", "H -0.508 -2.431 1.919", "H -2.429 -0.969 1.984", "H 3.276 1.753 1.211", "H 3.219 -0.663 1.129", "H 2.757 0.487 3.195", "H 2.848 2.879 -2.057", "H 3.751 0.645 -1.954", "H 2.259 1.260 -3.749", "H -2.663 -1.594 -1.074", "H -0.552 -1.023 -1.090", "H -3.733 -1.423 0.034", "H -0.538 -2.575 -1.001", "H -1.624 1.122 -0.946", "H -3.024 0.507 -1.104"], "the products' complex": ["O 1.135 0.989 0.701", "Si 1.090 1.495 -0.806", "Si -1.068 2.154 -1.526", "Si 2.100 -0.011 -2.329", "Ge -2.000 -1.812 -0.038", "F 1.998 2.876 -0.983", "O -0.018 -1.345 3.423", "O -0.901 1.115 2.360", "O 1.875 -1.463 1.324", "H 0.677 -1.497 2.744", "H -1.756 2.999 -0.510", "H -1.926 0.963 -1.776", "H -1.009 2.932 -2.796", "H 3.510 -0.307 -1.944", "H 1.364 -1.304 -2.375", "H 2.118 0.541 -3.713", "H -2.768 -2.173 -1.323", "H -1.978 -3.031 0.902", "H -2.712 -0.641 0.660", "H -0.406 -0.486 3.143", "H -0.564 -1.410 -0.397", "H -1.684 0.874 1.842", "H -0.143 1.103 1.697", "H 1.616 -0.530 1.053", "H 1.449 -2.032 0.666"]}, "run_times": ["search by a learned potential (OrbMol-v2) plus a model of solvation (25 atoms): 647 s on 32 vCPUs (Intel Xeon).", "convergence of saddles, with the descents to their ends, by B3LYP-D4 in C-PCM water, in PySCF, 5 runs (25 atoms): 242 to 926 s each on 8 vCPUs (AMD EPYC).", "relaxation of the lowest candidates by B3LYP-D4 in C-PCM water, in PySCF, 4 runs (25 atoms): 352 to 563 s each on 8 vCPUs (AMD EPYC, Intel Xeon).", "vibrations by B3LYP-D4 in C-PCM water, in PySCF, 10 runs (15 to 25 atoms): 145 to 1,006 s each on 16 vCPUs (AMD EPYC, Intel Xeon).", "def2-TZVPD single points in PySCF, in four functionals in SMD water, and in ωB97M-V also in C-PCM and a vacuum, 16 runs (2 to 25 atoms): 11 to 1,048 s each on 4 vCPUs (AMD EPYC, Intel Xeon).", "search by a learned potential (OrbMol-v2) plus a model of solvation, 5 runs (10 to 25 atoms): 24 to 820 s each on 16 vCPUs (AMD EPYC, Intel Xeon).", "relaxed scan of a bond by B3LYP-D4 in C-PCM water, in PySCF (25 atoms): 824 s on 8 vCPUs (Intel Xeon).", "relaxation of the lowest candidates by B3LYP-D4 in C-PCM water, in PySCF, 5 runs (2 to 15 atoms): 12 to 149 s each on 4 vCPUs (AMD EPYC, Intel Xeon).", "vibrations by B3LYP-D4 in C-PCM water, in PySCF, 4 runs (2 to 12 atoms): 7 to 212 s each on 4 vCPUs (AMD EPYC, Intel Xeon).", "search by a learned potential (OrbMol-v2) plus a model of solvation, 2 runs (2 to 5 atoms): 11 to 15 s each on 4 vCPUs (AMD EPYC)."]}